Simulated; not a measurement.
{"formula": "V6FeIr", "space_group": "Amm2", "property": "Mössbauer parameters", "of": {"nucleus": "193Ir"}, "method": {"name": "r²SCAN", "program": "dft", "known_error": "These runs use the DFT code's usual PAW data, as the ground state did."}, "notes": ["The hyperfine field rests on the calculated magnetic order, leaves out its orbital and dipolar parts, which can be as large, and isn't given as a value. It has hardly been tested at this nucleus, and may be several times off.", "Spin–orbit coupling is left out, which can move the gradients at and beside Ir. In our tests it moved some heavy elements' by next to nothing, and Bi's in Bi₂Se₃ by over half.", "The gradients are those of the magnetic state, whose order, uneven filling of the orbitals or slight distortion can give a site a gradient or an asymmetry that the structure's symmetry forbids.", "The remaining notes are on the crystal's structure and ground state.", "r²SCAN puts the magnetic metals Cr, Fe and Co too low in energy beside many of their compounds, so one that has been made can seem unstable, most of all where that element is among its competing phases.", "r²SCAN can give a metal moments that are too large, or that the real one lacks, and can choose the wrong order."], "caution": "The crystal's structure or ground state is in some doubt; see the notes after the results.", "values": {"sites": {"Ir": {"isomer_shift_mm_per_s": 2.34, "quadrupole_splitting_mm_per_s": -1.41, "Vzz_1e21_V_per_m2": -9.09, "asymmetry": 0.17, "Vzz_axis": "along b", "contact_hyperfine_field_T": null}}}, "structure": {"cell": {"a": 4.18, "b": 5.935, "c": 8.374}, "sites": [["V", "2a", 0, 0, 0], ["V", "2b", 0.5, 0, 0.2508], ["V", "4d", 0, 0.2428, 0.2495], ["V", "4e", 0.5, 0.2511, 0.5002], ["Fe", "2a", 0, 0, 0.4988], ["Ir", "2b", 0.5, 0, 0.7485]], "relaxed_in": "r²SCAN", "starting_structure": "a calculated one from the Alexandria database"}, "ground_state": {"method": "r²SCAN", "program": "dft", "energy_above_hull_meV_per_atom": 52, "magnetic_order": "ferrimagnetic"}, "notes_on_the_results": {"notes": ["The parameters are for atoms at rest. Velocities are for the γ ray of 73 keV. The splitting has the sign of eQVzz, for the ground level's tabulated quadrupole moment Q of +751 mb (Stone, IAEA, INDC(NDS)-0833, 2021).", "At Ir the calculation gives a contact hyperfine field of +27.9 T, counted as positive along the crystal's net spin moment.", "By Löwdin's projections in the DFT code, Ir's d orbitals hold 7.88 electrons, and dxy + dx²−y² − (dxz + dyz)/2 − dz² is 0.00, with z along the axis of Vzz. These counts move charge from anions to cations, so they compare only between sites with like neighbours, and to about 0.03 electron. A positive imbalance makes Vzz more positive, but uneven p orbitals, which aren't counted, often outweigh it.", "The isomer shift is against Ir metal, from the density at the nucleus by a straight line that is fitted to the measured shifts of 7 sites. So few sites make the known error itself unsure, and five of them are complex ions, which we calculated in salts of our own choice.", "The remaining notes are on the crystal's structure and ground state.", "Another structure of this formula, one from OQMD in space group Pm-3, lies 49 meV per atom below the crystal."]}, "run_times": {"this_property": ["r²SCAN single point with electric field gradients (8 atoms, 3,920 k-points, spin-polarised): 1.9 min on 16 vCPUs (Intel Xeon).", "r²SCAN single point with electric field gradients on a coarser k-mesh as a check (8 atoms, 1,936 k-points, spin-polarised): 2.3 min on 16 vCPUs (Intel Xeon).", "r²SCAN single point (8 atoms, 1,000 k-points, spin-polarised): 2.0 min on 16 vCPUs (Intel Xeon).", "Together these used 1.7 vCPU-hours."]}}